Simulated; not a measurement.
{"material": "BaZrO₃/SrZr₀.₇₅Sn₀.₂₅O₃ on SrZr₀.₇₅Sn₀.₂₅O₃(001)", "family": "junctions of perovskite oxides", "design": {"substrate": "SrZr0.75Sn0.25O3", "face": "001", "first": "BaZrO3", "second": "SrZr0.75Sn0.25O3"}, "junction": "BaZrO₃/SrZr₀.₇₅Sn₀.₂₅O₃ on SrZr₀.₇₅Sn₀.₂₅O₃(001)", "structure": "perovskite", "substrate": "SrZr₀.₇₅Sn₀.₂₅O₃", "face": "(001)", "method": {"program": "dft", "version": "0.2.0 for most permittivities and relaxations of superlattices", "settings": "PAW at 520 eV. Each layer is relaxed in r²SCAN as a strained bulk crystal. Its band edges are those of a dielectric-dependent hybrid, which is PBE0 with its share of exact exchange set once to the inverse of the layer's electronic permittivity in r²SCAN. r²SCAN adds the shifts from a finer k-mesh and from spin–orbit coupling. The potentials at the atoms of an r²SCAN superlattice line up the two layers, whose middles are held while the interfaces relax, and the barriers are the mean of its two interfaces'."}, "check_against_measurements": {"summary": "The barrier for holes was compared with five measured junctions (Schafranek et al., 2011; Treske et al., 2015; Baniecki et al., 2017; Kim et al., 2019; Hoffmann et al., 2026), which are too few for a verdict. Two of the five are photoemission values that their authors think 0.3 and 0.4 eV too small, and two more junctions were left out since laboratories disagree. Its mean error was 0.58 eV in a value, more than the measured values' mean size of 0.34 eV, and 0.43 eV in a change between two junctions, which beats predicting no change (0.73 eV) only through one of the five. Two barriers calculated as 1.1 eV were measured as 0.16 and 0.30 eV, and one calculated as −0.54 eV as 0.15 eV. HSE06, which hadn't been chosen beforehand, did better on the same five, with 0.37 eV in a value and 0.16 eV in a change. The barrier for electrons did worse than predicting no change, with a mean error of 1.2 eV on six junctions, whose values were derived from valence offsets and gaps, or from tunnelling fits that their authors call underestimates (Kim et al., 2017 and 2019; Cho et al., 2021). Alloys and the gaps are unchecked.", "properties": {"barrier for holes": {"bar": "missed, with too few cases, an error in a change of 0.43 eV, against a bar of 0.35 and 0.73 for predicting no change, and an error in a value of 0.58 eV, against a bar of 0.17", "least_change_taken_as_resolved": "0.75 eV"}}, "failed": {"barrier for electrons": "an error in a change of 0.83 eV, against a bar of 0.13 and 0.27 for predicting no change"}}, "warnings": "An alloy is one small ordered cell, the interfaces are undoped, and the atoms don't vibrate. Whether a layer could be grown, or would relax its strain, separate or take another structure, is untested. Each bulk layer keeps a centre of inversion, so a ferroelectric is calculated unpolarised. The superlattice's free planes can polarise. In five junctions with a titanate, barring their moves in the plane changed the r²SCAN line-up by up to 0.05 eV. Relaxed in the DFT code's r²SCAN, eleven alloys' lattice constants lay from 0.1% below to 0.8% above the interpolated ones, so an alloy's strains can be out by that much. Two B cations in equal amounts are in rock-salt order, whose gap may be far from a random alloy's. The layers share an AO plane at one interface and a BO₂ plane at the other, and the barriers are the mean of the two. Those planes leave no charge even where the cations' valences differ, so any electron gas is left out.", "definitions": "The barrier for electrons is the second layer's conduction edge less the first's, and that for holes is the first's valence edge less the second's. Of the four methods, the last is the result, and the only one that the check against measurements speaks of. The substrate only sets the lattice in the plane. Strain is positive under tension, against a lattice that in an alloy is interpolated linearly between calculated ones.", "barriers_from_the_first_layer_into_the_second_eV": {"r²SCAN": {"electrons": 0.638, "holes": 0.024}, "HSE06": {"electrons": 0.691, "holes": 0.037}, "dielectric-dependent hybrid": {"electrons": 0.76, "holes": 0.159}, "that hybrid with spin–orbit coupling": {"electrons": 0.782, "holes": 0.16}}, "calculated_alignment": "straddling (type I)", "layers": [{"material": "BaZrO₃", "is_an_ordered_model_of_an_alloy": false, "strains_along_the_cell_vectors_in_the_plane_percent": [-2.64, -2.64], "principal_strains_in_the_plane_percent": [-2.64, -2.64], "strain_along_the_growth_percent": 1.8, "mean_bonds_A": {"Zr–O": 2.09}, "mean_B_O_B_angles_degrees": {"in the plane": 165.0, "across the plane": 179.9}, "electronic_permittivity_r2scan": 4.51, "share_of_exact_exchange": 0.222, "orbitals_of_the_edges_r2scan": {"valence": {"O 2p": 0.985, "Ba 5p": 0.006}, "conduction": {"O 2p": 0.013, "Zr 4d": 0.987}}, "gap_eV": {"r²SCAN": 3.843, "HSE06": 4.825, "dielectric-dependent hybrid": 5.323, "that hybrid with spin–orbit coupling": 5.297}, "structure_before_relaxing_A": {"symbols": ["O", "O", "O", "O", "O", "O", "O", "O", "O", "O", "O", "O", "Zr", "Zr", "Zr", "Zr", "Ba", "Ba", "Ba", "Ba"], "cell": [[5.79, 0.0, 0.0], [0.0, 5.79, 0.0], [0.0, 0.0, 8.546093]], "positions": [[1.30275, 1.59225, -0.213661], [4.19775, 1.30275, 0.213661], [1.59225, 4.48725, -0.213661], [4.48725, 4.19775, 0.213661], [0.289489, 0.0, 2.136523], [2.605511, 2.895, 2.136523], [1.59225, 1.30275, 4.486707], [4.48725, 1.59225, 4.059386], [1.30275, 4.19775, 4.486707], [4.19775, 4.48725, 4.059386], [-0.289489, 0.0, 6.40957], [3.184489, 2.895, 6.40957], [0.0, 0.0, 0.0], [2.895, 2.895, 0.0], [0.0, 0.0, 4.273047], [2.895, 2.895, 4.273047], [2.895, 0.0, 2.136523], [0.0, 2.895, 2.136523], [2.895, 0.0, 6.40957], [0.0, 2.895, 6.40957]]}, "structure_after_relaxing_A": {"symbols": ["O", "O", "O", "O", "O", "O", "O", "O", "O", "O", "O", "O", "Zr", "Zr", "Zr", "Zr", "Ba", "Ba", "Ba", "Ba"], "cell": [[5.79, 0.0, 0.0], [0.0, 5.79, 0.0], [0.0, 0.000709, 8.561457]], "positions": [[1.256524, 1.639199, 8.560974], [4.151524, 1.25651, 0.000483], [1.638476, 4.534199, 8.560974], [4.533476, 4.15151, 0.000483], [0.001166, 0.000177, 2.140364], [2.893834, 2.895177, 2.140364], [1.638476, 1.256865, 4.281211], [4.533476, 1.638844, 4.280246], [1.256524, 4.151865, 4.281211], [4.151524, 4.533844, 4.280246], [5.788834, 0.000532, 6.421092], [2.896166, 2.895532, 6.421092], [-0.0, 0.0, -0.0], [2.895, 2.895, 0.0], [0.0, 0.000354, 4.280728], [2.895, 2.895354, 4.280728], [2.895549, 0.000177, 2.140364], [-0.000549, 2.895177, 2.140364], [2.894451, 0.000532, 6.421092], [0.000549, 2.895532, 6.421092]]}}, {"material": "SrZr₀.₇₅Sn₀.₂₅O₃", "is_an_ordered_model_of_an_alloy": true, "strains_along_the_cell_vectors_in_the_plane_percent": [0.0, 0.0], "principal_strains_in_the_plane_percent": [0.0, 0.0], "strain_along_the_growth_percent": -0.03, "mean_bonds_A": {"Zr–O": 2.094, "Sn–O": 2.07}, "mean_B_O_B_angles_degrees": {"in the plane": 157.2, "across the plane": 156.8}, "electronic_permittivity_r2scan": 4.13, "share_of_exact_exchange": 0.242, "orbitals_of_the_edges_r2scan": {"valence": {"O 2p": 0.99}, "conduction": {"O 2p": 0.02, "Zr 4d": 0.976}}, "gap_eV": {"r²SCAN": 4.505, "HSE06": 5.554, "dielectric-dependent hybrid": 6.241, "that hybrid with spin–orbit coupling": 6.239}, "structure_before_relaxing_A": {"symbols": ["O", "O", "O", "O", "O", "O", "O", "O", "O", "O", "O", "O", "Zr", "Zr", "Zr", "Sn", "Sr", "Sr", "Sr", "Sr"], "cell": [[5.79, 0.0, 0.0], [0.0, 5.79, 0.0], [0.0, 0.0, 8.188]], "positions": [[1.30275, 1.59225, -0.204707], [4.19775, 1.30275, 0.204707], [1.59225, 4.48725, -0.204707], [4.48725, 4.19775, 0.204707], [0.28949, 0.0, 2.047], [2.60551, 2.895, 2.047], [1.30275, 1.59225, 4.298707], [4.19775, 1.30275, 3.889293], [1.59225, 4.48725, 4.298707], [4.48725, 4.19775, 3.889293], [-0.28949, 0.0, 6.141], [3.18449, 2.895, 6.141], [0.0, 0.0, 0.0], [2.895, 2.895, 0.0], [0.0, 0.0, 4.094], [2.895, 2.895, 4.094], [2.895, 0.0, 2.047], [0.0, 2.895, 2.047], [2.895, 0.0, 6.141], [0.0, 2.895, 6.141]]}, "structure_after_relaxing_A": {"symbols": ["O", "O", "O", "O", "O", "O", "O", "O", "O", "O", "O", "O", "Zr", "Zr", "Zr", "Sn", "Sr", "Sr", "Sr", "Sr"], "cell": [[5.79, 0.0, 0.0], [-0.0, 5.79, 0.0], [0.003437, 0.004196, 8.185195]], "positions": [[1.225219, 1.678917, 7.882706], [4.116654, 1.221957, 0.298557], [1.676783, 4.572239, 7.886638], [4.568218, 4.115279, 0.302489], [0.410956, 0.097494, 2.049462], [2.487891, 2.982509, 2.062745], [1.293673, 1.624635, 4.401739], [4.166595, 1.291617, 3.791477], [1.626842, 4.50258, 4.393718], [4.499764, 4.169561, 3.783457], [5.382481, -0.093298, 6.135734], [3.305545, 2.811687, 6.122451], [0.0, 0.0, 0.0], [2.895, 2.895, -0.0], [0.001718, 0.002098, 4.092598], [2.896718, 2.897098, 4.092598], [2.923024, -0.157909, 2.064791], [-0.033894, 2.742134, 2.060881], [2.870413, 0.162105, 6.120404], [0.03733, 3.052062, 6.124314]]}}], "superlattice": {"thicknesses_A": {"BaZrO₃": 23.5, "SrZr₀.₇₅Sn₀.₂₅O₃": 26.6}, "atoms_held": [1, 3, 6, 8, 11, 14, 17, 20, 23, 26, 29, 31, 34, 36, 39, 42, 45, 48, 51, 53, 56, 59, 63, 66, 70, 73, 76, 79, 82, 85, 89, 92, 95, 98, 102, 105, 108, 111, 115, 118], "structure_before_relaxing_A": {"symbols": ["O", "O", "O", "O", "O", "O", "O", "O", "O", "O", "O", "O", "O", "O", "O", "O", "O", "O", "O", "O", "O", "O", "O", "O", "O", "O", "O", "O", "O", "O", "O", "O", "O", "Zr", "Zr", "Zr", "Zr", "Zr", "Zr", "Zr", "Zr", "Zr", "Zr", "Zr", "Ba", "Ba", "Ba", "Ba", "Ba", "Ba", "Ba", "Ba", "Ba", "Ba", "Ba", "O", "O", "O", "O", "O", "O", "O", "O", "O", "O", "O", "O", "O", "O", "O", "O", "O", "O", "O", "O", "O", "O", "O", "O", "O", "O", "O", "O", "O", "O", "O", "O", "O", "O", "O", "O", "O", "O", "O", "Zr", "Zr", "Zr", "Zr", "Zr", "Zr", "Zr", "Zr", "Zr", "Zr", "Sn", "Sn", "Sn", "Sr", "Sr", "Sr", "Sr", "Sr", "Sr", "Sr", "Sr", "Sr", "Sr", "Sr", "Sr", "Sr"], "cell": [[5.79, 0.0, 0.0], [0.0, 5.79, 0.0], [0.01117, 0.015587, 50.14589]], "positions": [[1.267694, 1.654077, 50.145408], [1.256524, 1.639199, 8.560974], [1.256524, 1.639908, 17.122431], [4.151524, 1.257219, 8.56194], [4.151524, 1.257928, 17.123397], [1.649646, 4.549077, 50.145408], [1.638476, 4.534199, 8.560974], [1.638476, 4.534908, 17.122431], [4.533476, 4.152219, 8.56194], [4.533476, 4.152928, 17.123397], [0.001166, 5.790177, 2.140364], [5.791166, 5.790886, 10.701821], [5.791166, 5.791595, 19.263278], [2.893834, 2.895177, 2.140364], [2.893834, 2.895886, 10.701821], [2.893834, 2.896595, 19.263278], [1.638476, 1.256865, 4.281211], [1.638476, 1.257574, 12.842668], [1.638476, 1.258283, 21.404125], [4.533476, 1.638844, 4.280246], [4.533476, 1.639553, 12.841703], [4.533476, 1.640262, 21.40316], [1.256524, 4.151865, 4.281211], [1.256524, 4.152574, 12.842668], [1.256524, 4.153283, 21.404125], [4.151524, 4.533844, 4.280246], [4.151524, 4.534553, 12.841703], [4.151524, 4.535262, 21.40316], [5.788834, 5.790532, 6.421092], [5.788834, 5.791241, 14.982549], [2.896166, 2.895532, 6.421092], [2.896166, 2.896241, 14.982549], [2.896166, 2.89695, 23.544006], [0.0, 0.0, 0.0], [5.79, 5.790709, 8.561457], [5.79, 5.791418, 17.122914], [2.895, 2.895709, 8.561457], [2.895, 2.896418, 17.122914], [5.79, 5.790354, 4.280728], [5.79, 5.791063, 12.842185], [5.79, 5.791772, 21.403642], [2.895, 2.895354, 4.280728], [2.895, 2.896063, 12.842185], [2.895, 2.896772, 21.403642], [2.895549, 5.790177, 2.140364], [2.895549, 5.790886, 10.701821], [2.895549, 5.791595, 19.263278], [5.789451, 2.895177, 2.140364], [5.789451, 2.895886, 10.701821], [5.789451, 2.896595, 19.263278], [2.894451, 5.790532, 6.421092], [2.894451, 5.791241, 14.982549], [5.790549, 2.895532, 6.421092], [5.790549, 2.896241, 14.982549], [5.790549, 2.89695, 23.544006], [1.222641, 1.67772, 25.287816], [1.226078, 1.681916, 33.473011], [1.229515, 1.686112, 41.658206], [4.117513, 1.224956, 25.888862], [4.12095, 1.229152, 34.074057], [4.124387, 1.233348, 42.259252], [4.116654, 1.221957, 0.298557], [1.674205, 4.571042, 25.291748], [1.677642, 4.575238, 33.476943], [1.681079, 4.579434, 41.662138], [4.569077, 4.118278, 25.892794], [4.572514, 4.122474, 34.077989], [4.575951, 4.12667, 42.263184], [4.568218, 4.115279, 0.302489], [0.411815, 0.100493, 27.639767], [0.415252, 0.104689, 35.824962], [0.418689, 0.108885, 44.010157], [2.48875, 2.985508, 27.65305], [2.492187, 2.989704, 35.838245], [2.495624, 2.9939, 44.02344], [1.294532, 1.627634, 29.992044], [1.297969, 1.63183, 38.177239], [1.301406, 1.636026, 46.362434], [4.167454, 1.294616, 29.381782], [4.170891, 1.298812, 37.566977], [4.174328, 1.303008, 45.752172], [1.627701, 4.505579, 29.984023], [1.631138, 4.509775, 38.169218], [1.634575, 4.513971, 46.354413], [4.500623, 4.17256, 29.373762], [4.50406, 4.176756, 37.558957], [4.507497, 4.180952, 45.744152], [5.379903, 5.695505, 23.540844], [5.38334, 5.699701, 31.726039], [5.386777, 5.703897, 39.911234], [5.390214, 5.708093, 48.096429], [3.306404, 2.814686, 31.712756], [3.309841, 2.818882, 39.897951], [3.313278, 2.823078, 48.083146], [5.790859, 5.792999, 25.590305], [5.794296, 5.797195, 33.7755], [5.797733, 5.801391, 41.960695], [2.895859, 2.897999, 25.590305], [2.899296, 2.902195, 33.7755], [2.902733, 2.906391, 41.960695], [2.895, 2.895, -0.0], [5.792577, 5.795097, 29.682903], [5.796014, 5.799293, 37.868098], [5.799451, 5.803489, 46.053293], [2.897577, 2.900097, 29.682903], [2.901014, 2.904293, 37.868098], [2.904451, 2.908489, 46.053293], [2.923883, 5.63509, 27.655096], [2.92732, 5.639286, 35.840291], [2.930757, 5.643482, 44.025486], [5.756965, 2.745133, 27.651186], [5.760402, 2.749329, 35.836381], [5.763839, 2.753525, 44.021576], [2.867835, 0.160908, 23.525514], [2.871272, 0.165104, 31.710709], [2.874709, 0.1693, 39.895904], [2.878146, 0.173496, 48.081099], [0.038189, 3.055061, 31.714619], [0.041626, 3.059257, 39.899814], [0.045063, 3.063453, 48.085009]]}, "structure_after_relaxing_A": {"symbols": ["O", "O", "O", "O", "O", "O", "O", "O", "O", "O", "O", "O", "O", "O", "O", "O", "O", "O", "O", "O", "O", "O", "O", "O", "O", "O", "O", "O", "O", "O", "O", "O", "O", "Zr", "Zr", "Zr", "Zr", "Zr", "Zr", "Zr", "Zr", "Zr", "Zr", "Zr", "Ba", "Ba", "Ba", "Ba", "Ba", "Ba", "Ba", "Ba", "Ba", "Ba", "Ba", "O", "O", "O", "O", "O", "O", "O", "O", "O", "O", "O", "O", "O", "O", "O", "O", "O", "O", "O", "O", "O", "O", "O", "O", "O", "O", "O", "O", "O", "O", "O", "O", "O", "O", "O", "O", "O", "O", "O", "Zr", "Zr", "Zr", "Zr", "Zr", "Zr", "Zr", "Zr", "Zr", "Zr", "Sn", "Sn", "Sn", "Sr", "Sr", "Sr", "Sr", "Sr", "Sr", "Sr", "Sr", "Sr", "Sr", "Sr", "Sr", "Sr"], "cell": [[5.79, 0.0, 0.0], [0.0, 5.79, 0.0], [0.01117, 0.015587, 50.14589]], "positions": [[1.24197, 1.69802, 49.952793], [1.256524, 1.639199, 8.560974], [1.256839, 1.638754, 17.103713], [4.151524, 1.257219, 8.56194], [4.158425, 1.267705, 17.132611], [1.676703, 4.594487, 49.95056], [1.638476, 4.534199, 8.560974], [1.634723, 4.534066, 17.100734], [4.533476, 4.152219, 8.56194], [4.523192, 4.162697, 17.128751], [0.108672, 5.80545, 2.149221], [5.791166, 5.790886, 10.701821], [5.827064, 5.778105, 19.253869], [2.782363, 2.912057, 2.139161], [2.893834, 2.895886, 10.701821], [2.845951, 2.893122, 19.254389], [1.633396, 1.258594, 4.330839], [1.638476, 1.257574, 12.842668], [1.66891, 1.217797, 21.51229], [4.511603, 1.615063, 4.244217], [4.533476, 1.639553, 12.841703], [4.560313, 1.668136, 21.278118], [1.259699, 4.153034, 4.332063], [1.256524, 4.152574, 12.842668], [1.242199, 4.140781, 21.429883], [4.170515, 4.510127, 4.244121], [4.151524, 4.534553, 12.841703], [4.098893, 4.577122, 21.391741], [5.767571, 5.793332, 6.425013], [5.788834, 5.791241, 14.982549], [2.916354, 2.898069, 6.423278], [2.896166, 2.896241, 14.982549], [3.040285, 2.809267, 23.500442], [-0.019379, 0.029769, 0.008238], [5.79, 5.790709, 8.561457], [5.792148, 5.792761, 17.11619], [2.895, 2.895709, 8.561457], [2.890345, 2.897935, 17.117827], [5.798174, 5.787033, 4.285789], [5.79, 5.791063, 12.842185], [5.779707, 5.794442, 21.389962], [2.884677, 2.892382, 4.28187], [2.895, 2.896063, 12.842185], [2.902117, 2.895101, 21.394233], [2.896931, 5.782337, 2.158754], [2.895549, 5.790886, 10.701821], [2.893168, 5.797325, 19.261227], [5.787472, 2.886078, 2.160835], [5.789451, 2.895886, 10.701821], [5.791094, 2.906612, 19.232071], [2.898446, 5.784354, 6.423358], [2.894451, 5.791241, 14.982549], [5.78542, 2.889024, 6.423727], [5.790549, 2.896241, 14.982549], [5.792359, 2.904432, 23.48558], [1.198882, 1.692758, 25.489593], [1.226078, 1.681916, 33.473011], [1.229264, 1.689366, 41.656998], [4.110667, 1.193421, 25.787684], [4.12095, 1.229152, 34.074057], [4.12274, 1.234796, 42.258357], [4.100201, 1.224562, 0.144339], [1.74728, 4.617605, 25.345029], [1.677642, 4.575238, 33.476943], [1.682105, 4.583134, 41.662545], [4.593509, 4.087907, 25.826105], [4.572514, 4.122474, 34.077989], [4.577862, 4.128126, 42.263864], [4.58614, 4.115194, 0.150455], [0.369766, 0.03606, 27.646702], [0.415252, 0.104689, 35.824962], [0.413996, 0.117389, 44.008292], [2.535446, 2.997889, 27.669615], [2.492187, 2.989704, 35.838245], [2.500981, 3.000229, 44.019609], [1.292806, 1.627917, 29.970469], [1.297969, 1.63183, 38.177239], [1.285199, 1.65839, 46.349039], [4.166081, 1.284077, 29.383218], [4.170891, 1.298812, 37.566977], [4.161632, 1.300304, 45.772583], [1.634396, 4.503664, 29.994092], [1.631138, 4.509775, 38.169218], [1.645599, 4.535427, 46.337821], [4.513618, 4.156987, 29.405773], [4.50406, 4.176756, 37.558957], [4.515128, 4.17913, 45.765277], [5.576043, 5.798927, 23.493443], [5.383547, 5.702594, 31.731474], [5.386777, 5.703897, 39.911234], [5.452339, 5.737334, 48.100693], [3.306092, 2.800775, 31.718789], [3.309841, 2.818882, 39.897951], [3.255193, 2.850613, 48.075656], [5.824447, 5.76111, 25.59278], [5.794296, 5.797195, 33.7755], [5.797194, 5.804257, 41.959196], [2.885269, 2.874493, 25.609637], [2.899296, 2.902195, 33.7755], [2.903545, 2.909101, 41.958008], [2.91624, 2.926609, -0.006621], [5.789918, 5.785947, 29.691148], [5.796014, 5.799293, 37.868098], [5.8065, 5.809894, 46.05153], [2.90656, 2.898314, 29.694757], [2.901014, 2.904293, 37.868098], [2.895087, 2.91547, 46.046996], [2.919631, 5.642392, 27.636651], [2.92732, 5.639286, 35.840291], [2.929819, 5.647673, 44.027678], [5.778697, 2.743378, 27.662742], [5.760402, 2.749329, 35.836381], [5.762784, 2.757453, 44.026343], [2.94399, 0.046554, 23.474941], [2.873277, 0.163989, 31.712512], [2.874709, 0.1693, 39.895904], [2.896537, 0.171107, 48.095529], [0.039906, 3.051955, 31.713749], [0.041626, 3.059257, 39.899814], [0.024484, 3.059172, 48.103835]]}}, "run_times": ["r²SCAN relaxation of a strained layer in the DFT code, 4 runs (20 atoms): 40 to 69 s each on 16 vCPUs (AMD EPYC, Intel Xeon).", "r²SCAN bands and permittivity of a strained layer in the DFT code, 2 runs (20 atoms): 119 to 148 s each on 16 vCPUs (AMD EPYC, Intel Xeon).", "r²SCAN, HSE06, dielectric-dependent hybrid and spin–orbit levels of a strained layer in the DFT code, 2 runs (20 atoms): 163 to 234 s each on 16 vCPUs (AMD EPYC, Intel Xeon).", "r²SCAN relaxation of the superlattice (120 atoms): 245 s on 16 vCPUs (Intel Xeon)."]}